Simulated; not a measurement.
{"formula": "In2HfF6", "space_group": "P-3m1", "property": "infrared spectrum", "method": {"name": "r²SCAN+rVV10, from the harmonic vibrations at Γ and the Born charges, with the response to a field in r²SCAN", "program": "dft", "known_error": "In our tests of r²SCAN on 200 measured infrared and Raman lines of 41 crystals, half of the frequencies were within 1.6% and nine in ten within 7%, soft ones worst, but no intensity was compared with a measurement."}, "notes": ["By symmetry, the optical modes are 3A1g + 4Eg, seen in Raman spectra alone; 3A2u + 4Eu, seen in infrared spectra alone; and A1u + A2g, seen in neither.", "Only a few kinds of bond are examined in naming a mode's motion, so it may also stretch others.", "The lines are at their harmonic, transverse frequencies. Stability away from Γ wasn't calculated. Intensities are areas, averaged over directions and for a mole of the formula as it's written. A relative one has the largest as 100, and is null where symmetry forbids the line. Brackets give the direction of the field that is absorbed. Only the main shares of the kinetic energy are given.", "The values leave out spin–orbit coupling.", "The remaining notes are on the crystal's structure and ground state.", "The gap of a halide in r²SCAN+rVV10 is typically 25 to 35% too narrow, by our tests."], "caution": "The crystal's structure or ground state is in some doubt; see the notes after the results.", "values": {"infrared_active_lines": 7, "strongest_line_cm-1": 435, "its_intensity_km_per_mol": 1647, "total_intensity_km_per_mol": 3664, "highest_polar_longitudinal_frequency_cm-1": 546, "lines": [{"frequency_cm-1": 48, "symmetry": "Eg", "relative_intensity": null, "raman_active": true, "kinetic_energy": "F 92%", "motion": "turns HfF₆ groups"}, {"frequency_cm-1": 51, "symmetry": "A1g", "relative_intensity": null, "raman_active": true, "kinetic_energy": "In 100%"}, {"frequency_cm-1": 53, "symmetry": "Eu (⊥ c)", "relative_intensity": 33, "raman_active": false, "kinetic_energy": "In 52%, F 37%"}, {"frequency_cm-1": 66, "symmetry": "A2g", "relative_intensity": null, "raman_active": false, "kinetic_energy": "F 100%", "motion": "turns HfF₆ groups"}, {"frequency_cm-1": 79, "symmetry": "Eg", "relative_intensity": null, "raman_active": true, "kinetic_energy": "In 92%"}, {"frequency_cm-1": 98, "symmetry": "A2u (∥ c)", "relative_intensity": 15, "raman_active": false, "kinetic_energy": "In 49%, F 42%"}, {"frequency_cm-1": 133, "symmetry": "Eu (⊥ c)", "relative_intensity": 3, "raman_active": false, "kinetic_energy": "F 97%", "motion": "bends HfF₆ groups"}, {"frequency_cm-1": 134, "symmetry": "A1u", "relative_intensity": null, "raman_active": false, "kinetic_energy": "F 100%", "motion": "bends HfF₆ groups"}, {"frequency_cm-1": 154, "symmetry": "A2u (∥ c)", "relative_intensity": 5, "raman_active": false, "kinetic_energy": "F 51%, Hf 43%", "motion": "bends HfF₆ groups"}, {"frequency_cm-1": 181, "symmetry": "Eu (⊥ c)", "relative_intensity": 12, "raman_active": false, "kinetic_energy": "F 60%, Hf 36%", "motion": "bends HfF₆ groups"}, {"frequency_cm-1": 200, "symmetry": "Eg", "relative_intensity": null, "raman_active": true, "kinetic_energy": "F 100%", "motion": "bends HfF₆ groups"}, {"frequency_cm-1": 236, "symmetry": "A1g", "relative_intensity": null, "raman_active": true, "kinetic_energy": "F 100%", "motion": "bends HfF₆ groups"}, {"frequency_cm-1": 434, "symmetry": "A2u (∥ c)", "relative_intensity": 54, "raman_active": false, "kinetic_energy": "F 86%", "motion": "stretches Hf–F antisymmetrically"}, {"frequency_cm-1": 435, "symmetry": "Eu (⊥ c)", "relative_intensity": 100, "raman_active": false, "kinetic_energy": "F 84%, Hf 16%", "motion": "stretches Hf–F antisymmetrically"}, {"frequency_cm-1": 456, "symmetry": "Eg", "relative_intensity": null, "raman_active": true, "kinetic_energy": "F 100%", "motion": "stretches Hf–F antisymmetrically"}, {"frequency_cm-1": 583, "symmetry": "A1g", "relative_intensity": null, "raman_active": true, "kinetic_energy": "F 100%", "motion": "stretches Hf–F symmetrically"}]}, "structure": {"cell": {"a": 6.083, "c": 4.861}, "sites": [["In", "2d", "1/3", "2/3", 0.5746], ["Hf", "1a", 0, 0, 0], ["F", "6i", 0.1567, 0.8433, 0.234]], "relaxed_in": "r²SCAN+rVV10", "starting_structure": "a calculated one from the Alexandria database"}, "ground_state": {"method": "r²SCAN+rVV10", "program": "dft", "energy_above_hull_meV_per_atom": 69, "magnetic_order": "none"}, "notes_on_the_results": {"notes": ["The Born charges, as means over directions and each element's atoms, are 2.01 for In, 5.30 for Hf and −1.55 for F. A line's dipole needn't follow from the mean Born charges, since their principal values run from −2.81 to −0.69 for F.", "The remaining notes are on the crystal's structure and ground state.", "Started from a learned potential's guess instead, DFT relaxes the crystal into another form, with space group P-3m1 and 20.07 Å³ per atom, which is 3 meV per atom lower.", "Another structure of this formula, one from Alexandria in space group C2/m, lies 6 meV per atom below the crystal."]}, "run_times": {"this_property": ["r²SCAN+rVV10 finite-difference Γ-point phonons with their ground state (9 atoms, 80 k-points): 12 s on 16 vCPUs (AMD EPYC).", "r²SCAN DFPT permittivity and Born charges with their ground state (9 atoms, 80 k-points, further k-points of its own for the field's response): 11 s on 4 vCPUs (AMD EPYC).", "Together these used 3.9 vCPU-minutes."]}}